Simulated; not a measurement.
{"formula": "CsRbSnTeS2", "space_group": "C2/m", "property": "band gap under pressure", "method": {"name": "r²SCAN+rVV10, from cells of slightly less and more volume with the shape and atoms relaxed, at 0 K", "program": "dft", "known_error": "In our tests of r²SCAN on nine mostly stiff crystals without moments, the gap's dE/d ln V was on average 1.0 eV from the measured one and its dE/dP 7 meV per GPa, though a soft crystal's error per GPa can be many times that."}, "notes": ["The slopes leave out spin–orbit coupling, which can change them.", "The remaining notes are on the crystal's structure and ground state.", "The gap in r²SCAN+rVV10 is typically 20 to 30% too narrow, by our tests."], "caution": "Some of these results are doubtful; see the notes after them.", "values": {"gap_slope_with_pressure_meV_per_GPa": 27.9, "gap_slope_with_log_volume_eV": -0.42, "least_direct_gap_slope_with_log_volume_eV": 0.52, "hydrostatic_bulk_modulus_GPa": 15.1}, "structure": {"cell": {"a": 14.398, "b": 7.273, "c": 10.6, "beta": 126.8}, "sites": [["Cs", "4i", 0.2262, 0, 0.8568], ["Rb", "4i", 0.4272, 0, 0.6357], ["Sn", "4i", 0.123, 0, 0.19], ["Te", "4i", 0.1076, 0, 0.4294], ["S", "4g", 0, 0.2496, 0], ["S", "4i", 0.305, 0, 0.2403]], "relaxed_in": "r²SCAN+rVV10", "starting_structure": "a calculated one from the Open Quantum Materials Database"}, "ground_state": {"method": "r²SCAN+rVV10", "program": "dft", "energy_above_hull_meV_per_atom": 1, "band_gap_eV": 2.04, "band_gap_with_spin_orbit_eV": 1.98, "magnetic_order": "none"}, "notes_on_the_results": {"notes": ["With 2% less and more volume (steps of 0.02 in ln V), and the shape and atoms relaxed, the pressure changes by +0.32 and −0.29 GPa, which is a bulk modulus of 15.1 GPa. Each 1% of volume changes a by 0.32%, b by 0.37% and c by 0.35%, and the angles too.", "The r²SCAN+rVV10 gap changes by +8 meV when squeezed and by −9 meV when stretched, so dE/d ln V is −0.42 eV and dE/dP is 27.9 meV per GPa.", "The least direct gap changes by −11 meV when squeezed and by +10 meV when stretched, so its dE/d ln V is 0.52 eV and its dE/dP is −34.1 meV per GPa.", "A slope of under 1 eV in the volume is within the method's error, so even its sign is unsure."]}, "run_times": {"this_property": ["r²SCAN+rVV10 relaxation in a fixed cell, 7 runs (12 atoms, 96 k-points): from 6 s (1 step) to 38 s (5 steps) on 16 vCPUs, summing to 2.8 min.", "r²SCAN+rVV10 single point with band energies, 3 runs (12 atoms, 24 k-points, bands at 50 k-points): 6 to 22 s each on 16 vCPUs, summing to 34 s.", "Together these used 54 vCPU-minutes."]}}